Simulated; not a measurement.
{"formula": "AlTiTaO6", "space_group": "P4_2nm", "property": "effective masses", "method": {"name": "r²SCAN without spin–orbit coupling or phonons, as the bare bands' conductivity masses, averaged over each edge's carriers at 300 K", "program": "The DFT code and BoltzTraP2 26.3.1", "known_error": "In our tests against HSE06 with spin–orbit coupling, r²SCAN's mean masses were 8% off for the electrons of 12 semiconductors and 13% off for the holes of nine, which were mostly too light."}, "notes": ["A carrier's mass is the harmonic mean over directions.", "The distance to the next band is the least at one k-point, among the states within 0.1 eV of the edge.", "The remaining notes are on the crystal's structure and ground state.", "The gap in r²SCAN is typically 20 to 30% too narrow, by our tests."], "values": {"electron_mass_mₑ": 1.7, "electron_masses_by_direction_mₑ": {"in the ab plane": 2.6, "along c": 0.95}, "electron_density_of_states_mass_mₑ": 1.7, "effective_density_of_conduction_states_at_300_K_per_cm3": 5.8e+19, "conduction_bottom_at": "Γ", "distance_to_the_next_conduction_band_eV": 0.23, "hole_mass_mₑ": 1.8, "hole_masses_by_direction_mₑ": {"in the ab plane": 1.7, "along c": 2.4}, "hole_density_of_states_mass_mₑ": 1.9, "effective_density_of_valence_states_at_300_K_per_cm3": 6.5e+19, "valence_top_at": "Γ", "distance_to_the_next_valence_band_eV": 0.31}, "structure": {"cell": {"a": 4.575, "c": 8.867}, "sites": [["Al", "2a", 0, 0, 0], ["Ti", "2a", 0, 0, 0.3311], ["Ta", "2a", 0, 0, 0.6661], ["O", "4c", 0.1918, 0.1918, 0.1624], ["O", "4c", 0.1955, 0.1955, 0.8379], ["O", "4c", 0.2008, 0.2008, 0.4988]], "relaxed_in": "r²SCAN", "starting_structure": "a calculated one from the Materials Project"}, "ground_state": {"method": "r²SCAN", "program": "dft", "energy_above_hull_meV_per_atom": 25, "magnetic_order": "none"}, "run_times": {"this_property": ["r²SCAN single point with band energies, 2 runs (18 atoms, 75 k-points): 14 s (bands at 25 k-points) and 16 s (bands at 40 k-points) on 4 vCPUs (AMD EPYC).", "r²SCAN single point with band energies, 4 runs (18 atoms, 75 k-points): from 11 s (bands at 107 k-points) to 20 s (bands at 320 k-points) on 16 vCPUs (AMD EPYC), summing to 62 s.", "BoltzTraP2, band interpolation and Boltzmann transport (18 atoms, 5 bands, 261 irreducible k-points): 20 s on 4 vCPUs (AMD EPYC).", "Together these used 20 vCPU-minutes."]}}